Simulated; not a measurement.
{"formula": "TaPtS5", "space_group": "Cmcm", "property": "Seebeck coefficient against doping and temperature", "of": {"carriers": "holes"}, "method": {"name": "Boltzmann equation at a constant relaxation time, on r²SCAN's bands with spin–orbit coupling and without rVV10", "program": "The DFT code and BoltzTraP2 26.3.1", "known_error": "In our tests on six undoped semimetals at 300 K, it had the wrong sign in four, and missed the measured coefficients by 9 to 177 μV/K. In later tests with the DFT code on ScAs and WSi₂, whose bands overlap by over 1 eV, it had the right signs, and missed their small coefficients by up to 7 μV/K. Our only test on a doped crystal whose bands overlap by over 0.1 eV in r²SCAN was Cu₃SbSe₄, which is really a semiconductor, and there it missed measured coefficients by up to 340 μV/K. Our checks add no k-points between the lines that a note describes, so a value can occasionally be off by several times what they show, above all where many bands cross near an edge, as in a supercell."}, "notes": ["Each mass is that of one parabolic band with as many holes and the same conductivity or Seebeck coefficient. Those are of the holes alone, and count the undoped crystal's own among them.", "While one sign of carrier conducts, the coefficient depends on how the relaxation time changes with energy, and not on its length. The second set of values has scattering in proportion to the density of states, which in doped crystals missed measurements by more, nearly always falling short, and sometimes had the wrong sign. Among undoped semimetals it had the measured sign in CoSi, NbP, NbAs, TaAs and ScAs, but on r²SCAN's bands not in Fe₂VAl.", "Doping only moves the Fermi level in the static crystal's bands, which is crude at 10²¹ per cm³. Phonon drag and polarons are left out, and whether the crystal can be so doped or so heated isn't calculated."], "caution": "Some of these results are doubtful; see the notes after them.", "values": {"net_doping_per_cm3": [1e+18, 1e+19, 1e+20, 1e+21], "seebeck_coefficient_microvolt_per_K": {"300 K": [4, 4, 5, 8], "600 K": [6, 6, 7, 12], "900 K": [5, 5, 6, 11]}, "seebeck_coefficient_with_scattering_by_density_of_states_microvolt_per_K": {"300 K": [-24, -24, -22, -9], "600 K": [-36, -36, -36, -26], "900 K": [-38, -38, -38, -38]}, "seebeck_coefficient_by_axis_microvolt_per_K": {"a": {"300 K": [1, 1, 1, 3], "600 K": [0, 1, 1, 5], "900 K": [0, 0, 1, 6]}, "b": {"300 K": [86, 86, 83, 53], "600 K": [128, 128, 124, 85], "900 K": [146, 145, 141, 105]}, "c": {"300 K": [8, 8, 9, 14], "600 K": [10, 10, 11, 17], "900 K": [6, 7, 8, 13]}}, "conductivity_over_relaxation_time_1e18_per_ohm_m_s": {"300 K": [99, 99, 100, 110], "600 K": [100, 100, 100, 110], "900 K": [100, 100, 100, 110]}, "conductivity_over_relaxation_time_by_axis_1e18_per_ohm_m_s": {"a": {"300 K": [200, 200, 200, 210], "600 K": [200, 200, 200, 210], "900 K": [210, 210, 210, 210]}, "b": {"300 K": [4.8, 4.9, 5.4, 11], "600 K": [5.4, 5.5, 5.9, 11], "900 K": [6.0, 6.0, 6.4, 10]}, "c": {"300 K": [92, 92, 93, 100], "600 K": [95, 95, 96, 100], "900 K": [98, 98, 99, 100]}}, "undoped_seebeck_coefficient_microvolt_per_K": {"300 K": 4, "600 K": 6, "900 K": 5}, "undoped_seebeck_coefficient_with_scattering_by_density_of_states_microvolt_per_K": {"300 K": -24, "600 K": -36, "900 K": -38}, "undoped_seebeck_coefficient_by_axis_microvolt_per_K": {"a": {"300 K": 1, "600 K": 0, "900 K": 0}, "b": {"300 K": 86, "600 K": 128, "900 K": 146}, "c": {"300 K": 8, "600 K": 10, "900 K": 6}}, "undoped_conductivity_over_relaxation_time_1e18_per_ohm_m_s": {"300 K": 99, "600 K": 100, "900 K": 100}, "undoped_conductivity_over_relaxation_time_by_axis_1e18_per_ohm_m_s": {"a": {"300 K": 200, "600 K": 200, "900 K": 210}, "b": {"300 K": 4.8, "600 K": 5.4, "900 K": 6.0}, "c": {"300 K": 92, "600 K": 95, "900 K": 98}}, "undoped_carriers_of_each_sign_per_cm3": {"300 K": 2.7e+21, "600 K": 2.8e+21, "900 K": 2.8e+21}, "fermi_level_below_the_valence_band_top_eV": {"300 K": [0.6, 0.6, 0.61, 0.69], "600 K": [0.59, 0.59, 0.6, 0.68], "900 K": [0.58, 0.58, 0.59, 0.67]}, "conductivity_mass_in_electron_masses": {"300 K": [1.4, 1.4, 1.4, 1.4], "600 K": [1.4, 1.4, 1.4, 1.4], "900 K": [1.3, 1.3, 1.4, 1.4]}, "seebeck_mass_in_electron_masses": {"300 K": [1.2, 1.2, 1.3, 1.6], "600 K": [0.88, 0.89, 0.95, 1.2], "900 K": [0.63, 0.64, 0.68, 0.91]}, "highest_power_factor_over_relaxation_time_1e10_W_per_m_K2_s": {"300 K": 0.73, "600 K": 1.5, "900 K": 1.3}, "doping_at_that_power_factor_per_cm3": {"300 K": 1e+21, "600 K": 1e+21, "900 K": 1e+21}, "seebeck_coefficient_at_that_power_factor_microvolt_per_K": {"300 K": 8, "600 K": 12, "900 K": 11}, "overlap_of_these_bands_eV": 1.47}, "structure": {"cell": {"a": 3.376, "b": 12.066, "c": 13.569}, "sites": [["Pt", "4a", 0, 0, 0], ["Ta", "4c", 0, 0.4964, 0.25], ["S", "4c", 0, 0.846, 0.25], ["S", "8f", 0, 0.1026, 0.1486], ["S", "8f", 0, 0.3941, 0.0801]], "relaxed_in": "r²SCAN+rVV10", "starting_structure": "a calculated one from the Open Quantum Materials Database"}, "ground_state": {"method": "r²SCAN+rVV10", "program": "dft", "energy_above_hull_meV_per_atom": 63, "magnetic_order": "none"}, "notes_on_the_results": {"notes": ["The undoped crystal's own electrons and holes change the coefficient by 10 μV/K or more up to 10²⁰ per cm³ at 300 K, up to 10²¹ at 600 K and up to 10²¹ at 900 K, and the second set's often at heavier doping and lower temperature too. Those values hang on the overlap, and on giving electrons and holes the same relaxation time. r²SCAN can close a real gap. HSE06 gives these bands no gap.", "The bands have an overlap of 1.47 eV, against an overlap of 1.52 eV without spin–orbit coupling. A narrow gap or an overlap can change much with the method, and these results with it.", "The sums count the calculated bands' states within 1.2 eV of the band edges, with BoltzTraP2's limit on the Fermi function's argument (fd._FD_XMAX) set to 60. For the second set, our script finds the mean squared velocity at each energy in bins of 0.005 meV, on up to eight randomly shifted k-meshes.", "BoltzTraP2 interpolated the bands from 2,748 k-points that symmetry leaves distinct, and misses further points in and around the overlap by about 2 meV. The crystal's lattice planes lie up to 13.6 Å apart, so each k-point near a band edge was put on a line of 16 across the zone, at right angles to those planes. As a check, the sums were repeated with lines of half as many, and with a Fourier series that is smoother from one line to the next, and on a coarser mesh of the interpolated bands, each time with other random shifts. That changes the given tables of Seebeck coefficients and conductivities by 4% or less, with a coefficient's size taken as at least 86 μV/K and at most 500.", "If the real crystal has a gap, even HSE06 may leave it too narrow or closed, since the structure was relaxed without one, which can move the bonds that set it.", "The undoped values hang on the overlap, and the coefficient above all on the assumption that electrons and holes have the same relaxation time. At 300, 600 and 900 K the two sets disagree even in its sign, so the bands alone don't settle it.", "The values without an axis are for grains of all orientations side by side. It can conduct under 5% as well along b as it does at best, so the coefficient there is of little use, and a few carriers of the other sign can set it.", "The highest power factor is sought among the dopings of 10¹⁷ to 10²¹ per cm³ that give the coefficient the carriers' own sign, and leave the Fermi level within 0.5 eV of the overlap. At 300, 600 and 900 K it is still rising at one of those limits. At 300, 600 and 900 K its coefficient is under 100 μV/K in size, so the carriers' own conduction of heat would leave a poor thermoelectric."]}, "run_times": {"this_property": ["r²SCAN single point (14 atoms, 48 k-points): 9 s on 4 vCPUs (AMD EPYC).", "r²SCAN single point (14 atoms, 320 k-points): 10 s on 16 vCPUs (AMD EPYC).", "r²SCAN single point with band energies (14 atoms, 225 k-points, bands at 188 k-points): 15 s on 16 vCPUs (AMD EPYC).", "r²SCAN+SOC single point with band energies, 4 runs (14 atoms, 192 k-points): from 55 s (bands at 44 k-points) to 2.7 min (bands at 270 k-points) on 16 vCPUs (Intel Xeon), summing to 6.8 min.", "r²SCAN+SOC single point with band energies, 8 runs (14 atoms, 192 k-points, bands at 249 k-points): 90 s to 3.2 min each on 16 vCPUs (Intel Xeon), summing to 19 min.", "BoltzTraP2, band interpolation and Boltzmann transport, 4 runs (14 atoms, 18 bands): from 81 s (1,745 irreducible k-points) to 2.6 min (2,748 irreducible k-points) on 4 vCPUs, summing to 8.0 min.", "Together these used 7.5 vCPU-hours."]}}